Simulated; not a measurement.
{"formula": "NaLi2CuBr4", "space_group": "I-42m", "property": "point defect", "of": {"defect": "Li vacancy"}, "method": {"name": "r²SCAN+rVV10 supercell at one k-point, searched from several starting structures in PBEsol, corrected for its size, and set against HSE06's band edges", "program": "VASP 6.6.1, with our DFT code for the band edges and the permittivity, and pydefect 0.10.1 for the correction", "known_error": "This sort of defect wasn't checked systematically, but donors' levels deeper than 0.1 eV were 0.4 eV from measured ones on average, and anion vacancies' 0.6 eV, and localised holes were up to 0.8 eV too deep; formation energies were 0.5 eV off for Schottky and Frenkel pairs, nearly all in halides, and a like calculation of neutral oxygen vacancies was 0.8 eV off."}, "notes": ["Charges from +1 to −1 were calculated, in a supercell of 48 atoms whose images lie 11.1 Å apart. There, at one mean-value k-point, away from Γ, VASP relaxed eight defect structures with PBEsol, and then, with r²SCAN+rVV10, the best at each charge that the defect held. A relaxation stops, often at its first step in the second functional, once it is predicted to gain under 4 meV more in the first or 8 meV in the second, and that gain is counted. One that runs out of steps may have up to 50 meV left. The size correction (after Kumagai and Oba) uses a static permittivity of 4.7.", "The remaining notes are on the crystal's structure and ground state.", "r²SCAN binds monovalent Cu in halides too weakly against divalent Cu and the metal, by 0.3 to 0.5 eV for each Cu atom in our tests against measurement. So it makes the real CuCl, CuBr and CuI unstable, and halides with less Cu too stable.", "r²SCAN+rVV10 puts Cu's and Ag's filled d levels too high, so such a compound's gap is typically 1 to 2 eV too narrow, and can close."], "caution": "Some of these results are doubtful; see the notes after them.", "structure": {"cell": {"a": 6.039, "c": 11.353}, "sites": [["Na", "2a", 0, 0, 0], ["Li", "4d", 0, 0.5, 0.25], ["Cu", "2b", 0, 0, 0.5], ["Br", "8i", 0.2263, 0.2263, 0.3675]], "relaxed_in": "r²SCAN+rVV10", "starting_structure": "a calculated one from the Alexandria database"}, "values": {"host_band_gap_eV": 4.03, "stable_charges": [0, -1], "further_charges_may_be_stable": true, "transition_levels": [{"charges": "0/-1", "above_valence_band_eV": 1.3, "below_conduction_band_eV": 2.73, "kind": "hole localised at the defect"}], "formation_energy_with_fermi_level_at_valence_band_top_eV": {"0": 0.28, "-1": 1.58}, "formation_energy_with_fermi_level_in_mid_gap_eV": -0.43, "growth_for_these_energies": {"chemical_potentials_from_elements_at_0_K_eV": {"Li": -2.76}, "in_equilibrium_with": ["the phases into which the crystal would decompose, in its place", "elemental Cu", "solid Cu₃Br₄ from OQMD", "solid LiBr from the Materials Project"]}, "unpaired_electrons": {"0": 1, "-1": 0}, "capture_of_a_carrier": {"charge_before": 0, "captures": "electron", "zero_phonon_line_eV": 2.73, "relaxation_energy_eV": 0.39, "mean_phonon_energy_meV": 33, "huang_rhys_factor": 11.9, "classical_barrier_to_nonradiative_capture_eV": 3.52, "emission_peak_if_radiative_eV": 2.34, "emission_width_at_300_K_eV": 0.36}}, "ground_state": {"method": "r²SCAN+rVV10", "program": "our DFT code", "energy_above_hull_meV_per_atom": 66, "magnetic_order": "none"}, "notes_on_the_results": {"notes": ["Aligned by the mean electrostatic potential, HSE06's valence-band top lies 1.13 eV below r²SCAN+rVV10's, and its conduction-band bottom 0.26 eV above r²SCAN+rVV10's, whose gap is 2.64 eV with the supercell's settings. Unless it is said below, a deep level stays put while those edges move, so its depth changes by that edge's shift.", "At the level (0/−1) the hole is localised on a single Cu (one with 4 Br neighbours). Its energy is taken from the orbital that it empties, in the distorted cell with that orbital filled, since r²SCAN would spread it out, and moves with the valence-band top from r²SCAN to HSE06. It isn't known whether the defect can turn positive, since no starting structure put a second hole into the first one's distortion.", "At a charge of −1, its 4 nearest Br (at first 2.53 Å away) move by under 0.05 Å on average. At a charge of 0 the defect has the localised hole. 86% of its orbital is on one Cu. The Cu's 4 bonds to Br, of 2.38 to 2.50 Å, shorten by between 0.01 and 0.04 Å. Farther out, one Na at 4.42 Å moves most, by 0.24 Å.", "By these energies the crystal can't form from Br₂ at 1000 K and 1 bar (−1.08 eV for Br), so, of the growths that its competing phases allow, the one that needs the least of that gas is taken, whether or not it is the best. These energies put the crystal 66 meV per atom above its competing phases of other formulas, so it is taken as level with them, which narrows the chemical potentials' range or fixes them.", "At a charge of 0 the defect can capture an electron from the conduction-band bottom, which frees 2.73 eV. The atoms then move, by 4.1 amu^½ Å in mass-weighted distance, and give 0.39 eV to phonons, so the emission peaks at 2.34 eV. Of that relaxation, 0.19 eV is the correction for the cell's size, mostly for the ions' polarisation beyond it. The motion and its forces are only those within the cell. By the forces that set off that motion, the phonons' mean energy is 33 meV, and so the Huang–Rhys factor is 12. That makes the band 0.27 eV wide at half its height in the cold, and 0.36 eV at 300 K. The two states' parabolas cross 3.5 eV up, which is the classical barrier to capture without light. Any error in HSE06's gap passes into these energies. Stiff modes rule the phonons' mean energy, so the Huang–Rhys factor is a lower bound. In our tests in GaN, this method's emission peaks were 0.15 to 0.9 eV too low.", "By this method a hole also traps itself in the perfect crystal, by 0.38 eV, so no more than the rest of its depth binds it to the defect.", "With the Fermi level less than 2.45 eV below the conduction-band bottom its energy is below zero, so it would form until it had pushed the Fermi level back. No growth is in equilibrium with so unstable a crystal. Its own atoms' chemical potentials are on average 0.07 eV higher than those that are used, and one element's may be many times that, which would shift the formation energies, but not the levels.", "HSE06 often makes so wide a gap too narrow, by a few tenths of an eV or, in the widest, by over 2 eV, so levels may lie further from one edge or both than is given, and one just inside the true gap may be missed. The edges' error also passes into the formation energies of charged states, and of those with a shallow or localised carrier."]}, "run_times": {"this_property": ["Our DFT code, r²SCAN single point, 2 runs (8 atoms): 10 s (75 k-points) and 13 s (200 k-points) on 4 vCPUs (Intel Xeon).", "Our DFT code, r²SCAN single point with band energies, 3 runs (8 atoms): from 11 s (75 k-points, bands at 3 k-points) to 16 s (75 k-points, bands at 49 k-points) on 4 vCPUs (Intel Xeon), summing to 40 s.", "Our DFT code, HSE06 single point (8 atoms, 75 k-points): 33 s on 16 vCPUs (Intel Xeon).", "Our DFT code, r²SCAN DFPT Γ-point phonons, permittivity and Born charges with their ground state (8 atoms, 75 k-points, further k-points of its own for the field's response): 25 s on 16 vCPUs (Intel Xeon).", "pydefect, finite-size charge corrections, 16 runs: 2 to 3 s each on 4 vCPUs, summing to 39 s.", "Its runs, timed or not, include those on the perfect crystal, and any on an element, but not those behind its hull of competing phases."]}}